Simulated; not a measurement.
{"formula": "MgRh2O4", "space_group": "Fd-3m", "property": "lattice thermal conductivity", "of": {"temperature_K": 300}, "method": {"name": "the phonons' Boltzmann equation with three-phonon, four-phonon and isotope scattering, and wave-like tunnelling between branches, on forces from r²SCAN", "program": "The DFT code, phono3py 4.13 and FourPhonon 1.3, with our own scripts for the force constants", "known_error": "In our test of r²SCAN near 300 K on 44 crystals that are bonded in three dimensions, it lay typically 13% above single crystals' measured values and 50% above polycrystals', and one in ten was off by a factor of 2."}, "notes": ["The crystal is taken as perfectly ordered, and any mixing of its elements on one kind of site, as in a solid solution, would usually lower the conductivity, and greatly if their masses differ widely.", "The conductivity is a mean over directions, for the perfect lattice as it is at 0 K, whether or not that survives to this temperature.", "The force constants were fitted to the forces in 44 randomly displaced supercells, with Born charges found by perturbation theory with r²SCAN.", "The strongest bonds set the cubic forces' share, which says little of a loosely held atom.", "The carriers' medians are weighted by the heat that each mode carries, and that of the free path needn't be the product of the other two. These medians follow whichever modes still carry the heat, so more scattering can raise them.", "Branches are counted from the lowest at each wavevector.", "The phonons' mesh has 729 wavevectors, and a listed mode's share of the heat is that of all its equivalent wavevectors together. The modes nearest Γ also stand for the longer waves that the mesh misses, so their shares, and those of the lowest frequencies, depend on the mesh.", "Tunnelling between branches is in the conductivity, and is left out of the shares of the heat and of the medians.", "The grains' walls are taken to scatter every phonon.", "Wavevectors q are in the reciprocal axes of the conventional cell.", "The remaining notes are on the crystal's structure and ground state.", "In our tests on compounds of Rh, Ir, Pd, Pt or Au with oxygen or a halogen, the gap in r²SCAN was typically 30 to 50% narrower than HSE06's, which may itself be too wide."], "caution": "The crystal's structure or ground state is in some doubt; see the notes after the results.", "structure": {"origin_choice": 2, "cell": {"a": 8.548}, "sites": [["Mg", "8a", 0.125, 0.125, 0.125], ["Rh", "16d", 0.5, 0.5, 0.5], ["O", "32e", 0.26, 0.26, 0.26]], "relaxed_in": "r²SCAN", "starting_structure": "a measured one from the Crystallography Open Database"}, "values": {"conductivity_W_per_m_K": 56, "isotopically_pure_conductivity_W_per_m_K": 56, "conductivity_in_100_nm_grains_W_per_m_K": 20, "frequency_below_which_heat_is_carried_in_100_nm_grains_cm-1": {"50%": 118, "90%": 228}, "percent_of_heat_by_the_lowest_three_branches_in_100_nm_grains": 64, "lattice_thermal_diffusivity_mm2_per_s": 21, "isochoric_heat_capacity_MJ_per_m3_K": 2.72, "heat_carriers": {"median_free_path_nm": 210, "median_speed_km_per_s": 3.4, "median_lifetime_ps": 53, "percent_of_heat_capacity_that_carries_half_the_heat": 1.2}, "frequency_below_which_heat_is_carried_cm-1": {"50%": 79, "90%": 183}, "percent_of_heat_by_frequency_cm-1": {"0 to 25": 6, "25 to 50": 18, "50 to 75": 21, "75 to 100": 22, "100 to 125": 11, "125 to 150": 6, "150 to 175": 5, "175 to 200": 4, "200 to 225": 3, "over 225": 4}, "percent_of_heat_by_branch": {"1": 26, "2": 32, "3": 26, "4": 2, "5": 4, "6": 4, "7 to 42": 8}, "modes_that_carry_the_most_heat": [{"branch": 3, "at": "q = (1/9, 1/9, 1/9)", "equivalent_wavevectors": 8, "frequency_cm-1": 50, "speed_km_per_s": 6.6, "lifetime_ps": 180, "percent_of_heat": 7.5}, {"branch": 3, "at": "q = (1/3, 1/9, 1/9)", "equivalent_wavevectors": 24, "frequency_cm-1": 91, "speed_km_per_s": 6.0, "lifetime_ps": 54, "percent_of_heat": 3.9}, {"branch": 1, "at": "q = (1/3, 1/9, 1/9)", "equivalent_wavevectors": 24, "frequency_cm-1": 46, "speed_km_per_s": 3.5, "lifetime_ps": 140, "percent_of_heat": 3.5}, {"branch": 2, "at": "q = (1/3, 1/9, 1/9)", "equivalent_wavevectors": 24, "frequency_cm-1": 47, "speed_km_per_s": 3.4, "lifetime_ps": 150, "percent_of_heat": 3.5}, {"branch": 3, "at": "q = (2/9, 0, 0)", "equivalent_wavevectors": 6, "frequency_cm-1": 54, "speed_km_per_s": 6.1, "lifetime_ps": 140, "percent_of_heat": 3.4}, {"branch": 1, "at": "q = (1/9, 1/9, 1/9)", "equivalent_wavevectors": 8, "frequency_cm-1": 22, "speed_km_per_s": 3.0, "lifetime_ps": 350, "percent_of_heat": 2.9}, {"branch": 2, "at": "q = (1/9, 1/9, 1/9)", "equivalent_wavevectors": 8, "frequency_cm-1": 22, "speed_km_per_s": 3.0, "lifetime_ps": 350, "percent_of_heat": 2.9}, {"branch": 3, "at": "q = (2/9, 2/9, 0)", "equivalent_wavevectors": 12, "frequency_cm-1": 79, "speed_km_per_s": 6.2, "lifetime_ps": 68, "percent_of_heat": 2.8}], "heat_capacity_weighted_anharmonic_linewidth_percent_of_frequency": 0.46, "cubic_forces_at_classical_thermal_displacements_percent_of_harmonic": 14, "four_phonon_percent_of_heat_carrying_phonons_scattering": 3, "tunnelling_percent_of_conductivity": 1}, "ground_state": {"method": "r²SCAN", "program": "dft", "energy_above_hull_meV_per_atom": 0, "magnetic_order": "none"}, "notes_on_the_results": {"notes": ["The conductivity would be 3% higher without four-phonon scattering, and unchanged in the relaxation-time approximation.", "Our own correction for the longest sound waves, which phono3py's mesh samples poorly, gives 12% of the conductivity.", "By the fitted force constants, the lowest optical mode at Γ is 178 cm⁻¹, with 85% of its kinetic energy on Rh and 15% on O; and the lowest mode of the waves that double the cell, at L, is 93 cm⁻¹, moving the atoms mostly across the wavevector, with 74% of its kinetic energy on Rh and 23% on O.", "A separate calculation of its harmonic spectrum, by frozen waves, found no imaginary mode at its own wavevectors.", "The remaining notes are on the crystal's structure and ground state.", "Learned potentials relaxed some other structures of this formula and put them higher, and DFT didn't calculate them, so one may still be lower."]}, "run_times": {"this_property": ["Drawing of randomly displaced supercells: 1 s on 4 vCPUs (AMD EPYC).", "r²SCAN single point, 40 runs: from 9 s (56 atoms, 9 k-points) to 44 s (70 atoms, 3×3×3 k-mesh) on 16 vCPUs (AMD EPYC), summing to 10 min.", "r²SCAN single point, 8 runs (42 atoms, 12 k-points): 16 to 20 s each on 4 vCPUs (AMD EPYC), summing to 2.5 min.", "r²SCAN DFPT permittivity and Born charges with their ground state (14 atoms, 5×5×5 k-mesh, further k-points of its own for the field's response): 14 s on 16 vCPUs (AMD EPYC).", "phono3py and FourPhonon, phonon Boltzmann transport with three-phonon scattering and randomly sampled four-phonon processes, after a fit of force constants to given forces (14 atoms, 729 three-phonon q-points): 1.7 min on 16 vCPUs (AMD EPYC).", "Together these used 3.4 vCPU-hours."]}}